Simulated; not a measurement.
{"formula": "Ag5(PO4)Te", "space_group": "P4/nmm", "property": "relaxed structure and formation energy", "method": {"name": "r²SCAN", "program": "dft", "known_error": "On oxides and halides in our tests, it missed measured formation enthalpies by 0.07 eV per atom and volumes by 1% on average. Its competing phases and elements may have used any of our builds. Put on one zero, their energies agreed within 0.13 meV per atom in nine of ten, but about one magnetic run in fifty ended in another state."}, "notes": ["The values with spin–orbit coupling rest on a further run, with no atom moved. All the others leave it out.", "The hull is built from a list of measured and predicted phases of these elements, in the same method. Most of those were relaxed by a learned potential and then loosely by DFT, which in a few left the potential's cell as it was.", "In our tests the cohesive energies of 22 transition metals missed by 0.4 eV per atom on average, and a compound carries its elements' errors in proportion.", "A label such as Ag1 counts that element's sites, in the structure's order.", "Our list of phases has no other structure of this formula, so none was compared.", "r²SCAN puts Cu's and Ag's filled d levels too high, so such a compound's gap is typically 0.8 to 1.5 eV too narrow, and can close."], "structure": {"origin_choice": 2, "cell": {"a": 6.986, "c": 7.387}, "sites": [["Ag", "2c", 0.25, 0.25, 0.0347], ["Ag", "8j", 0.0283, 0.0283, 0.2982], ["P", "2a", 0.75, 0.25, 0], ["O", "8i", 0.25, 0.5673, 0.8807], ["Te", "2c", 0.25, 0.25, 0.5112]], "relaxed_in": "r²SCAN", "before_relaxation": {"source": "a calculated one from the Materials Project", "space_group": "P4/nmm", "origin_choice": 2, "cell": {"a": 7.145, "c": 7.4}, "sites": [["Ag", "2c", 0.25, 0.25, 0.0382], ["Ag", "8j", 0.0224, 0.0224, 0.2997], ["P", "2a", 0.75, 0.25, 0], ["O", "8i", 0.25, 0.5696, 0.8805], ["Te", "2c", 0.25, 0.25, 0.4945]]}}, "values": {"formation_energy_eV_per_atom": -0.974, "energy_above_hull_meV_per_atom": 0, "cohesive_energy_eV_per_atom": 3.83, "band_gap_eV": 0.73, "gap_is_direct": false, "least_direct_gap_eV": 1.08, "density_g_per_cm3": 7.02, "volume_Å3_per_atom": 16.39, "magnetic_order": "none", "formation_energy_with_spin_orbit_eV_per_atom": -0.97, "band_gap_with_spin_orbit_eV": 0.72, "least_direct_gap_with_spin_orbit_eV": 0.98, "dimensions_of_bonding": 3, "is_polar": false, "nearest_neighbours_Å": {"P–O": 1.55, "Ag–O": 2.37, "Ag–Te": 2.7}, "neighbours": {"Ag1": "4 O at 2.49 Å and 4 Ag at 2.93 Å", "Ag2": "2 O at 2.37 Å (83° apart), 2 Te at 2.70 and 3.09 Å and 4 Ag (1 at 2.93, 1 at 3.03 and 2 at 3.10 Å)", "P": "4 O at 1.55 Å", "O": "1 P at 1.55 Å and 3 Ag (2 at 2.37 and 1 at 2.49 Å)", "Te": "8 Ag (4 at 2.70 and 4 at 3.09 Å)"}, "shortest_distances_of_other_pairs_Å": {"Ag–P": 3.32}, "lowest_mixture_of_other_formulas": [{"formula": "P2Te2O9", "space_group": "Cc", "share_of_atoms": 0.394, "formation_energy_eV_per_atom": -1.753, "structure_is_from": "the Materials Project"}, {"formula": "Ag", "share_of_atoms": 0.364}, {"formula": "AgPO3", "space_group": "P2_1/c", "share_of_atoms": 0.151, "formation_energy_eV_per_atom": -1.708, "structure_is_from": "the Materials Project"}, {"formula": "Ag2Te", "space_group": "P2_1/c", "share_of_atoms": 0.091, "formation_energy_eV_per_atom": -0.103, "structure_is_from": "our own calculations"}], "energy_above_that_mixture_meV_per_atom": -15}, "notes_on_the_results": {"notes": ["DFT reaches this structure both by itself and after a learned potential has taken the relaxation's first steps. No distortion of lower symmetry was looked for, except any that an order of spins or orbitals brings, so the crystal may be unstable against one.", "Through its 4 O, Ag1 shares edges with 4 Ag, and corners with 4 P. Through its 2 O and 2 Te, Ag2 shares edges with 4 Ag, and corners with 10 Ag (Ag–Te–Ag 70 to 171°) and 2 P. Through its 4 O, P shares corners with 12 Ag.", "The formation energy is relative to fcc Ag, black P (measured enthalpies usually start from red P or else from white P, which lies higher), O₂ molecules and trigonal Te.", "The relaxed crystal is itself among the listed phases, one from the Materials Project, and the Materials Project or the COD lists a sample in its space group.", "No moments survive from a start with parallel spins.", "The band gap is indirect, from M to Γ. The least direct gap lies at Γ."]}, "run_times": {"relaxation_and_ground_state": ["r²SCAN single point, 6 runs (22 atoms): from 15 s (36 k-points) to 33 s (128 k-points) on 4 vCPUs (AMD EPYC), summing to 2.6 min.", "r²SCAN relaxation, 2 runs (22 atoms): 8 s (36 k-points, 5 steps) and 10 s (54 k-points, 6 steps) on 16 vCPUs (AMD EPYC).", "r²SCAN single point with band energies (22 atoms, 108 k-points, bands at 58 k-points): 15 s on 16 vCPUs (AMD EPYC).", "r²SCAN single point with band energies (22 atoms, 108 k-points, bands at 6 k-points): 25 s on 4 vCPUs (AMD EPYC).", "r²SCAN+SOC single point with band energies (22 atoms, 36 k-points, bands at 11 k-points): 31 s on 16 vCPUs (AMD EPYC).", "Together these used 29 vCPU-minutes."]}}